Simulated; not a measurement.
{"formula": "YS2Cl2", "space_group": "P-1", "property": "relaxed structure and formation energy", "method": {"name": "r²SCAN+rVV10", "program": "dft", "known_error": "On layered crystals in our tests, it missed measured formation enthalpies by 0.08 eV per atom and volumes by 1.9% on average. Its competing phases and elements may have used any of our builds. Put on one zero, their energies agreed within 0.13 meV per atom in nine of ten, but about one magnetic run in fifty ended in another state."}, "notes": ["The hull is built from a list of measured and predicted phases of these elements, in the same method. Most of those were relaxed by a learned potential and then loosely by DFT, which in a few left the potential's cell as it was.", "In our tests the cohesive energies of 22 transition metals missed by 0.4 eV per atom on average, and a compound carries its elements' errors in proportion.", "A label such as S1 counts that element's sites, in the structure's order.", "Our list of phases has no other structure of this formula, so none was compared.", "The gap in r²SCAN+rVV10 is typically 20 to 30% too narrow, by our tests."], "structure": {"cell": {"a": 6.908, "b": 7.456, "c": 7.515, "alpha": 121.34, "beta": 88.77, "gamma": 117}, "sites": [["Y", "2i", 0.1687, 0.3357, 0.497], ["S", "2i", 0.0592, 0.1826, 0.7806], ["S", "2i", 0.2201, 0.952, 0.4303], ["Cl", "2i", 0.1417, 0.7228, 0.7702], ["Cl", "2i", 0.41, 0.3772, 0.2303]], "relaxed_in": "r²SCAN+rVV10", "before_relaxation": {"source": "a calculated one from the Open Quantum Materials Database", "space_group": "P-1", "cell": {"a": 7.024, "b": 7.529, "c": 7.576, "alpha": 115.76, "beta": 90.64, "gamma": 117.74}, "sites": [["Y", "2i", 0.17, 0.3408, 0.4999], ["S", "2i", 0.049, 0.1473, 0.7607], ["S", "2i", 0.2215, 0.9675, 0.4426], ["Cl", "2i", 0.1199, 0.6815, 0.7576], ["Cl", "2i", 0.4164, 0.39, 0.2424]]}}, "values": {"formation_energy_eV_per_atom": -1.781, "energy_above_hull_meV_per_atom": 70, "cohesive_energy_eV_per_atom": 4.4, "band_gap_eV": 1.67, "gap_is_direct": false, "least_direct_gap_eV": 1.77, "density_g_per_cm3": 2.63, "volume_Å3_per_atom": 28.26, "magnetic_order": "none", "dimensions_of_bonding": 2, "is_polar": false, "nearest_neighbours_Å": {"S–S": 1.99, "Y–Cl": 2.62}, "neighbours": {"Y": "4 Cl at 2.62 to 2.70 Å and 4 S (2 at 2.83, 1 at 2.84 and 1 at 2.85 Å)", "S1": "1 S at 1.99 Å and 2 Y at 2.83 and 2.85 Å", "S2": "1 S at 1.99 Å and 2 Y at 2.83 and 2.84 Å", "Cl1": "2 Y at 2.62 and 2.69 Å (100° apart)", "Cl2": "2 Y at 2.63 and 2.70 Å (100° apart)"}, "lowest_mixture_of_other_formulas": [{"formula": "Y3S2Cl5", "space_group": "Pnma", "share_of_atoms": 0.5, "formation_energy_eV_per_atom": -2.62, "structure_is_by_analogy": true}, {"formula": "S", "share_of_atoms": 0.3}, {"formula": "YCl3", "space_group": "Cmcm", "share_of_atoms": 0.2, "formation_energy_eV_per_atom": -2.705, "structure_is_from": "our own calculations"}], "energy_above_that_mixture_meV_per_atom": 70}, "notes_on_the_results": {"notes": ["DFT reaches this structure both by itself and after a learned potential has taken the relaxation's first steps. No distortion of lower symmetry was looked for, except any that an order of spins or orbitals brings, so the crystal may be unstable against one.", "Through its 4 S and 4 Cl, Y shares a face with 1 Y, and edges with 2 Y.", "The strongest bonds, judged by their lengths, form layers, and the shortest contact between those is S–Cl at 3.38 Å.", "The formation energy is relative to hcp Y (ferromagnetic in r²SCAN+rVV10, unlike the real metal; the moments lower that metal by about 40 meV per Y atom), orthorhombic S₈ and Cl₂ molecules.", "The YCl₃ in the mixture lies 29 meV per atom below a measured form, which is in space group C2/m (COD 1528118).", "No moments survive from a start with parallel spins.", "The band gap is indirect, from the zone-boundary point k = (0.5, 0, −0.5) to the zone-boundary point k = (0, 0.5, 0). The least direct gap lies at a point near k = (−0.2, 0.04, 0.29). Here k is in the reciprocal axes of the conventional cell."]}, "run_times": {"relaxation_and_ground_state": ["The learned potential PET-MAD, first guess at the structure, which DFT may not use (10 atoms): 9 s on 4 vCPUs (AMD EPYC).", "r²SCAN+rVV10 single point, 2 runs (10 atoms, 36 k-points, spin-polarised): 8 to 9 s each on 16 vCPUs (Intel Xeon).", "r²SCAN+rVV10 relaxation, 4 runs (10 atoms): from 5 s (3×3×3 k-mesh, 5 steps) to 16 s (36 k-points, 10 steps) on 16 vCPUs, summing to 34 s.", "r²SCAN+rVV10 single point with band energies, 2 runs (10 atoms, 36 k-points): 7 s (bands at 53 k-points) and 10 s (bands at 156 k-points) on 16 vCPUs (Intel Xeon).", "Together these used 19 vCPU-minutes."]}}